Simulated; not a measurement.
{"formula": "RbCa(CO3)F", "space_group": "P-62m", "property": "refractive index and optical absorption", "method": {"name": "r²SCAN by independent particles, moved to HSE06's gap, without excitons, local fields, phonons or spin–orbit coupling", "program": "dft", "known_error": "In our tests on 54 crystals with direct gaps over 1.2 eV, it missed the refractive index measured below the gap by 3% on average, while Abbe numbers were about a quarter too high, and absorption near the edge was often only half the measured."}, "notes": ["Local fields, which are strong in a molecule or a molecular ion, would lower the index most along its bonds, and can halve the birefringence, though they hardly changed a carbonate's.", "The onsets share the error of HSE06's gap. In our tests on 19 crystals other than halides to which it gave over 6 eV, HSE06 missed the measured gap, mostly an edge of absorption, by 0.65 eV on average, and was usually too narrow.", "The remaining notes are on the crystal's structure and ground state.", "The gap in r²SCAN is typically 20 to 30% too narrow, by our tests."], "caution": "Some of these results are doubtful; see the notes after them.", "values": {"refractive_index_at_long_wavelengths": 1.54, "electronic_permittivity": 2.36, "refractive_index_at_589_nm": 1.55, "refractive_index_at_589_nm_by_polarisation": {"across c": 1.58, "along c": 1.48}, "birefringence_at_long_wavelengths": 0.101, "birefringence_at_589_nm": 0.107, "abbe_number": 72, "onset_of_direct_absorption_at_1_per_μm_eV": 7.92, "onset_above_band_gap_eV": 1.72, "onset_of_direct_absorption_at_10_per_μm_eV": 8.54, "direct_absorption_at_589_nm_per_μm": 0, "efficiency_of_an_ideal_solar_cell_0.5_μm_thick_by_direct_absorption_percent": 0.0}, "structure": {"cell": {"a": 9.163, "c": 4.433}, "sites": [["Rb", "3f", 0.2812, 0, 0], ["Ca", "3g", 0.6125, 0, 0.5], ["C", "1b", 0, 0, 0.5], ["C", "2d", "1/3", "2/3", 0.5], ["O", "3g", 0.8599, 0, 0.5], ["O", "6k", 0.2054, 0.516, 0.5], ["F", "3f", 0.6157, 0, 0]], "relaxed_in": "r²SCAN", "starting_structure": "a measured one from the Crystallography Open Database"}, "ground_state": {"method": "r²SCAN", "program": "dft", "energy_above_hull_meV_per_atom": 0, "magnetic_order": "none"}, "notes_on_the_results": {"notes": ["Every transition is moved up by 1.19 eV, which makes the least direct gap 6.20 eV, as in HSE06. That is also its band gap.", "The transition across r²SCAN's least direct gap, at Γ, is forbidden or nearly so: its Kane energy 2|p|²/m is under 0.01 eV. The first transition at that point whose mean Kane energy is 1 eV or more lies 1.67 eV higher.", "Direct absorption that is under 1 per μm, but can still matter in a thick piece, begins at the least direct gap of 6.20 eV.", "Some polarisation reaches 1 per μm at 7.56 eV, but from 7.61 to 7.89 eV none does, and only at 8.01 eV do they all. By axis, it is first reached at 7.56 eV across c and 8.01 eV along c. In between, the strongest absorption falls back to 0.37 per μm, at 7.68 eV.", "Up to 13 eV, the mean ε₂, smoothed, has peaks of 5.2 at 9.1 eV, 2.4 at 10.2 eV and 1.9 at 12.2 eV.", "A weaker band lies below the main absorption, and the onset at 1 per μm may be either's."]}, "run_times": {"this_property": ["HSE06 single point with band energies (21 atoms, 20 k-points, bands at 4 k-points): 26 s on 16 vCPUs (AMD EPYC).", "r²SCAN single point with independent-particle optics, 2 runs (21 atoms, 63 k-points): 25 s (1 k-point for the optics, 57 empty bands) and 10 min (83 empty bands) on 4 vCPUs (AMD EPYC).", "Together these used 50 vCPU-minutes."]}}